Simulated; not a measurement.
{"formula": "Sr2CoO4", "space_group": "Cmce", "property": "refractive index and optical absorption", "method": {"name": "r²SCAN+U by independent particles, moved to HSE06's gap, without excitons, local fields, phonons or spin–orbit coupling", "program": "dft", "known_error": "We have no test on magnets, and in our tests on 54 other crystals with direct gaps over 1.2 eV, it missed the refractive index measured below the gap by 3% on average."}, "notes": ["The onsets share the error of HSE06's gap. In our tests on 44 magnetic insulators of 3d metals, HSE06 missed the measured gap, mostly an edge of absorption, by 0.7 eV on average, and was usually too wide.", "Coordinates of k are in the reciprocal axes of the conventional cell.", "The remaining notes are on the crystal's structure and ground state.", "In our tests on oxides, the gap in r²SCAN with a U missed measured ones by 0.5 eV on average, and was about as often too wide as too narrow.", "r²SCAN+U can choose the wrong magnetic order, or give one to a crystal that really has none."], "caution": "Some of these results are doubtful; see the notes after them.", "structure": {"cell": {"a": 12.538, "b": 5.415, "c": 5.415}, "sites": [["Sr", "8d", 0.3552, 0, 0], ["Co", "4a", 0, 0, 0], ["O", "8d", 0.1585, 0, 0], ["O", "8f", 0, 0.2301, 0.2301]], "relaxed_in": "r²SCAN+U (U = 2.3 eV on Co)", "starting_structure": "a calculated one from the Alexandria database"}, "values": {"refractive_index_at_long_wavelengths": 2.59, "electronic_permittivity": 6.7, "refractive_index_at_589_nm": 4.14, "refractive_index_at_589_nm_by_polarisation": {"along a": 2.91, "along b": 4.83, "along c": 4.45}, "birefringence_at_long_wavelengths": 0.246, "birefringence_at_589_nm": 1.923, "abbe_number": null, "onset_of_direct_absorption_at_1_per_μm_eV": 1.96, "onset_above_band_gap_eV": 0.2, "onset_of_direct_absorption_at_10_per_μm_eV": 2.11, "direct_absorption_at_589_nm_per_μm": 8.8, "efficiency_of_an_ideal_solar_cell_0.5_μm_thick_by_direct_absorption_percent": 20.9}, "ground_state": {"method": "r²SCAN+U", "program": "dft", "energy_above_hull_meV_per_atom": 0, "magnetic_order": "ferromagnetic", "kind_of_order_is_decided_in_this_method": false}, "notes_on_the_results": {"notes": ["Every transition is moved up by 0.92 eV, which makes the least direct gap 1.82 eV, as in HSE06. The band gap in HSE06 is 1.75 eV, and without a phonon or the flip of a spin nothing is absorbed between the two.", "The transition across r²SCAN+U's least direct gap, at the zone-boundary point k = (1, 0, 0), is forbidden or nearly so: its Kane energy 2|p|²/m is under 0.01 eV. The first transition at that point whose mean Kane energy is 1 eV or more lies 0.54 eV higher.", "Some polarisation reaches 1 per μm at 1.93 eV, and at 2.12 eV all of them do, a spread of 0.19 eV. By axis, it is first reached at 2.12 eV along a, 2.02 eV along b and 1.93 eV along c.", "Up to 9 eV, the mean ε₂, smoothed by 0.1 eV, has 6 peaks, of which the lowest in energy and the most prominent are 8.5 at 2.3 eV, 8.0 at 2.8 eV, 11 at 3.3 eV and 2.8 at 4.7 eV.", "Light of 589 nm lies above the direct gap, so the index there is the real part of a complex one, which we haven't tested and which can change fast with the wavelength. The mean index doesn't rise from 656 nm to 486, where it is 3.28 and 2.94, so it has no Abbe number.", "Sunlight (AM1.5G) offers 20.9 mA/cm² above the band gap of 1.75 eV, of which a film 500 nm thick on a mirror, with no reflection at its front, absorbs 15.7 by direct transitions. With only the radiative loss of a perfect absorber with that gap, a film's efficiency would be 20.9%. That is as uncertain as the absorption near the edge.", "The shift exceeds the gap that it corrects, so the strength of the absorption near the edge is uncertain. Where that absorption is strong, the index is uncertain too, even at long wavelengths. In a magnet one shift for all transitions is crude, and those within an ion's own shell, which colour many such crystals, are missing.", "The remaining notes are on the crystal's structure and ground state.", "The crystal's relaxation began in space group P-1 with 28 atoms in the primitive cell, and ended within 0.03 Å of the higher symmetry of space group Cmce.", "The magnetic order is undecided, since the lowest states are too close to rank with confidence."]}, "run_times": {"this_property": ["HSE06 single point with band energies (14 atoms, 36 k-points, bands at 5 k-points, spin-polarised): 28 s on 16 vCPUs (AMD EPYC).", "r²SCAN+U single point with independent-particle optics (14 atoms, 200 k-points, 100-point k-mesh for the optics, 135 bands, k·p interpolation between the k-points, spin-polarised): 40 s on 16 vCPUs (AMD EPYC).", "r²SCAN+U single point with independent-particle optics (14 atoms, 200 k-points, 1 k-point for the optics, 49 empty bands, spin-polarised): 31 s on 16 vCPUs (AMD EPYC).", "Together these used 26 vCPU-minutes."]}}